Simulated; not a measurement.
{"step": "CH3NC(CH3)(O)NCH3* → CH3NC(CH3)O* + CH3N*", "face": "Ni(111)", "about": "Part of a network of reactions for the thermal atomic layer deposition of Ni on itself. The slab was cut from the crystal at rev-vdW-DF2's lattice (a = 3.497 Å), and is 6.1 Å thick, with its lowest 50% of atoms held. It's a magnet in rev-vdW-DF2, with up to 0.7 μB on an atom, and the learned potentials that proposed its structures take no spin. In rev-vdW-DF2's tests of this slab with Cl, CO and an adatom, a finer k-mesh than the energies' moved an energy of adsorption by up to 0.01 eV (0.8%), a wider cell (where the site was the same) by 0.007 eV (0.4%), and more held layers by 0.01 eV (0.6%), where the percentages are of those energies' mean size. r²SCAN+rVV10 makes the clean slab a stronger magnet than rev-vdW-DF2 does (0.81 μB an atom against 0.65), and can stand apart on it: counted from CH₄ and H₂, it puts a C atom 0.48 eV higher, against at most 0.13 on the pure metals without spin.", "method": "Plane-wave PAW DFT in our DFT code. rev-vdW-DF2 made the structures and vibrations, from starts that learned potentials proposed, and r²SCAN+rVV10, optB88-vdW and RPBE are single points on those structures. optB88-vdW is close kin to rev-vdW-DF2, so their agreement shows little, and RPBE has no dispersion, so it binds large fragments too weakly. A star marks what is adsorbed. Each fragment is alone in its cell on a clean face, where a film that grows is crowded and rough. Energies are electronic, with no zero-point energy unless they say so. The slab is Ni64, with its lowest 32 atoms held, in a cell of 0.85 nm² by 25 Å, with a dipole correction. Its k-mesh is 2×2 shifted for structures and 3×3 shifted for energies, which are extrapolated from a Gaussian smearing of 0.2 eV. Each energy had a search for lower electronic states. rev-vdW-DF2's also tested for a magnet, and the other methods have spin only where it found one. Wavenumbers are with the slab held still, so by the reduced mass the stretch of a bond to one of its atoms is too low, by up to about half where that atom is much the lighter. Reactants and products are each at their lowest found, and apart, from runs that aren't among those timed here. Atoms count as bonded within 1.22 times the sum of their covalent radii plus 0.1 Å, and hollows of different stacking aren't told apart.", "search": "The learned potential PET-MAD began 18 scans and 40 guesses with the bonds half made, and refined the lowest, which it also tried at 24 other places. Another learned potential climbed from 32 copies of the lowest tops. DFT tried 2 of the lowest paths, and a lower one may exist. Moves between sites and conformers are taken to be faster than the step. One calculator jumped between all these structures, which is the likely cause of any warning on its trajectory's energy.", "known_errors": ["Against 15 barriers of small molecules on Ru, Rh, Ir and NiAl, derived from measurements (three are those of functionals that match molecular beams, one of them RPBE), the mean absolute error was 0.41 eV (46% of the mean size) in rev-vdW-DF2, 0.50 (55%) in r²SCAN+rVV10, 0.35 (39%) in optB88-vdW and 0.16 (18%) in RPBE. On average rev-vdW-DF2 put the 7 from the gas 0.56 eV (77%) too low, the 5 splittings on the surface 0.29 eV (31%) too low and the 3 recombinations 0.28 eV (22%) too high. In rev-vdW-DF2, 29 differences between them of over 0.2 eV (0.87 on average) were 58% off, and 86% had the right sign. So rev-vdW-DF2 missed our pass mark (0.2 eV and 25%, with differences under 50% off and 85% right in sign). RPBE met it. Trends between faces are barely tested. No measured case had a halogen, a precursor or a large ligand, or was on Mo or a silicide.", "A random 162 steps were searched again on PET-MAD alone, about three times as hard and from another seed. In rev-vdW-DF2 its top was over 0.1 eV lower (about 14% of a typical barrier) in 24, and that much higher in 11. Only 10 of the lower ones were converged saddles that lead to the products, and those were at most 0.5 eV lower.", "As a test of the program alone, VASP made r²SCAN+rVV10 single points on the same structures for 1099 steps of smaller fragments without spin. Its barriers differed from our DFT code's by a mean 0.004 eV (0.6% of their mean size), and by at most 0.03."], "outcome": "The top is a saddle that was converged on DFT's forces, with a negative curvature along its mode. DFT relaxations from its two sides gave the structures before and after it. Those could stop at 0.05 eV/Å, so either may be a shelf and no true minimum.", "top_above_the_reactants_eV": {"rev-vdW-DF2": 0.28, "r²SCAN+rVV10": 0.29, "optB88-vdW": 0.26, "RPBE": 0.26, "range": "0.03 eV, 11% of their mean size (0.03 eV without RPBE)"}, "reaction_energy_eV": {"rev-vdW-DF2": -1.71, "r²SCAN+rVV10": -1.61, "optB88-vdW": -1.77, "RPBE": -2.15, "range": "0.54 eV, 30% of their mean size (0.16 eV without RPBE)", "signs": "agree"}, "rates": {"about": "By transition-state theory, at kT/h over the highest in free energy of the top and the two sides, with no tunnelling, diffusion or count of equivalent paths. Where two fragments meet, a constant is per site, and is to be multiplied by both coverages. The adsorbate's atoms vibrate harmonically on a rigid slab, with imaginary modes and those under 50 cm⁻¹ raised to that, which understates the entropy of what is loosely bound.", "°C": [200, 300, 400], "forward": {"rev-vdW-DF2_zero_point_change_to_the_top_eV": -0.06, "rev-vdW-DF2_prefactor_over_the_top_at_300_°C_per_s": "1.9e+13", "log10_rate_constant_per_s": {"rev-vdW-DF2": [10.9, 11.4, 11.7], "r²SCAN+rVV10": [10.7, 11.2, 11.6], "optB88-vdW": [11.1, 11.6, 11.9], "RPBE": [11.1, 11.5, 11.8], "range": [0.4, 0.4, 0.3], "range_without_RPBE": [0.4, 0.4, 0.3]}}, "backward": {"rev-vdW-DF2_zero_point_change_to_the_top_eV": -0.05, "rev-vdW-DF2_prefactor_over_the_top_at_300_°C_per_s": "1.1e+11", "log10_rate_constant_per_s": {"rev-vdW-DF2": [-9.6, -6.0, -3.5], "r²SCAN+rVV10": [-8.7, -5.3, -2.8], "optB88-vdW": [-10.0, -6.3, -3.8], "RPBE": [-14.2, -9.8, -6.7], "range": [5.5, 4.5, 3.9], "range_without_RPBE": [1.3, 1.0, 1.0]}}}, "in_rev-vdW-DF2": {"apart": {"CH3NC(CH3)(O)NCH3*": "N to 2 Ni (×2); O to 1 Ni", "CH3N*": "N to 3 Ni", "CH3NC(CH3)O*": "N to 1 Ni; O to 1 Ni"}, "along_the_path": {"before": {"eV_against_the_top_on_the_structures_mesh": -0.28, "parting_C6–N12_Å": 1.54, "bonded": "N to 2 Ni (×2); O to 1 Ni"}, "top": {"eV_against_the_top_on_the_structures_mesh": 0.0, "parting_C6–N12_Å": 1.99, "bonded": "N to 2 Ni (×2); O to 1 Ni"}, "after": {"eV_against_the_top_on_the_structures_mesh": -1.75, "parting_C6–N12_Å": 3.3, "bonded": "N to 2 Ni; O to 1 Ni; N to 3 Ni"}}, "at_the_top": {"bonds_to_the_slab_Å": {"N5–Ni(s)": [1.97, 1.98], "O11–Ni(s)": [1.89], "N12–Ni(s)": [1.86, 1.92]}, "own_bonds_Å": {"C1–N5": 1.47, "N5–C6": 1.45, "C6–C7": 1.51, "C6–O11": 1.29, "N12–C13": 1.46}, "bader_charge_e": -1.05, "bader_charges_e": {"C1": 0.3, "N5": -0.95, "C6": 1.13, "C7": 0.03, "O11": -1.11, "N12": -0.88, "C13": 0.3}, "work_function_eV": {"clean": 5.33, "with_it": 4.02}, "d_band_centre_of_the_bonded_atoms_when_clean_eV": -1.46, "moment_of_the_cell_μB": {"clean": 41.45, "with_it": 40.9}, "largest_move_of_a_slab_atom_Å": 0.31, "wavenumbers_cm-1": "414i 100 115 131 161 180 207 221 238 260 294 301 346 366 384 429 541 557 577 735 958 986 988 1035 1043 1055 1065 1090 1161 1334 1354 1364 1377 1389 1396 1407 1422 1436 1439 2745 2862 2904 2932 2954 2954 2967 3027 3064", "structure_Å": "C1 0.00 0.00 2.65; H2 0.94 -0.14 2.09; H3 0.20 0.73 3.46; H4 -0.27 -0.97 3.10; N5 -1.04 0.52 1.75; C6 -2.32 0.76 2.37; C7 -2.46 0.63 3.87; H8 -1.97 1.51 4.34; H9 -3.53 0.67 4.12; H10 -2.02 -0.27 4.30; O11 -3.05 1.69 1.87; N12 -3.08 -0.89 1.57; C13 -3.15 -1.98 2.55; H14 -2.19 -2.11 3.07; H15 -3.93 -1.75 3.30; H16 -3.41 -2.96 2.10; Ni(s) -1.67 -0.66 0.30; Ni(s) -0.49 1.53 0.14; Ni(s) -3.03 1.65 -0.02; Ni(s) -4.23 -0.61 0.13"}}, "run_times": ["a search for a fragment's poses with the learned potential PET-MAD (80 atoms): 772 s on 16 vCPUs (AMD EPYC).", "a search for a step's saddles with the learned potential PET-MAD (80 atoms): 1,212 s on 16 vCPUs (Intel Xeon).", "rev-vdW-DF2 search for a saddle and its ends in our DFT code, with the learned potential PET-MAD choosing the steps (80 atoms): 1,430 s on 16 vCPUs (AMD EPYC).", "rev-vdW-DF2 relaxation of a slab in our DFT code (64 atoms): 78 s on 16 vCPUs (AMD EPYC).", "rev-vdW-DF2 single point on a slab in our DFT code, with a search for lower electronic states, 3 runs (64 to 80 atoms): 123 to 243 s each on 16 vCPUs (AMD EPYC, Intel Xeon).", "r²SCAN+rVV10 single point on a slab in our DFT code, with a search for lower electronic states, 2 runs (64 to 80 atoms): 569 to 859 s each on 16 vCPUs (AMD EPYC).", "optB88-vdW single point on a slab in our DFT code, with a search for lower electronic states, 2 runs (64 to 80 atoms): 210 to 463 s each on 16 vCPUs (AMD EPYC, Intel Xeon).", "RPBE single point on a slab in our DFT code, with a search for lower electronic states, 2 runs (64 to 80 atoms): 164 to 187 s each on 16 vCPUs (AMD EPYC, Intel Xeon).", "searches for saddles and their ends with a learned potential, and not DFT (80 atoms): 17 s on one shared H100.", "rev-vdW-DF2 force constants of an adsorbate by finite differences in our DFT code, 3 runs (80 atoms): 1,820 to 2,826 s each on 16 vCPUs (AMD EPYC, Intel Xeon)."]}